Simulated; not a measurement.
{"formula": "CuPS4", "space_group": "C2/c", "property": "relaxed structure and formation energy", "method": {"name": "r²SCAN+rVV10", "program": "dft", "known_error": "On crystals of molecules or chains in our tests, it missed measured formation enthalpies by 0.07 eV per atom and volumes by 3% on average. Its competing phases and elements may have used one too. Put on one zero, their energies agreed within 0.13 meV per atom in nine of ten, but about one magnetic run in fifty ended in another state."}, "notes": ["The hull is built from a list of measured and predicted phases of these elements, in the same method. Most of those were relaxed by a learned potential and then loosely by DFT, which in a few left the potential's cell as it was.", "In our tests the cohesive energies of 22 transition metals missed by 0.4 eV per atom on average, and a compound carries its elements' errors in proportion.", "A label such as S1 counts that element's sites, in the structure's order.", "Through its 4 S, Cu shares edges with 2 P. Through its 4 S, P shares edges with 2 Cu.", "The formation energy is relative to fcc Cu, black P (measured enthalpies usually start from red P or else from white P, which lies higher) and orthorhombic S₈.", "r²SCAN+rVV10 puts Cu's and Ag's filled d levels too high, so such a compound's gap is typically 0.6 to 1.1 eV too narrow, and can close."], "caution": "Some of these results are doubtful; see the notes after them.", "structure": {"cell": {"a": 12.118, "b": 8.934, "c": 5.573, "beta": 106.93}, "sites": [["Cu", "4c", 0.25, 0.25, 0], ["P", "4e", 0, 0.7483, 0.25], ["S", "8f", 0.0986, 0.3687, 0.0508], ["S", "8f", 0.1305, 0.1342, 0.6752]], "relaxed_in": "r²SCAN+rVV10", "before_relaxation": {"source": "a calculated one from the Alexandria database", "space_group": "P-1", "cell": {"a": 6.355, "b": 7.481, "c": 8.26, "alpha": 82.98, "beta": 82.15, "gamma": 75.02}, "sites": [["Cu", "1a", 0, 0, 0], ["Cu", "1h", 0.5, 0.5, 0.5], ["P", "2i", 0.2441, 0.7528, 0.7467], ["S", "2i", 0.0524, 0.2359, 0.1175], ["S", "2i", 0.2444, 0.768, 0.4977], ["S", "2i", 0.3131, 0.9732, 0.8348], ["S", "2i", 0.4736, 0.5049, 0.7714]]}}, "values": {"formation_energy_eV_per_atom": -0.203, "energy_above_hull_meV_per_atom": 51, "cohesive_energy_eV_per_atom": 3.53, "band_gap_eV": 0.96, "gap_is_direct": false, "least_direct_gap_eV": 1.1, "density_g_per_cm3": 2.56, "volume_Å3_per_atom": 24.05, "magnetic_order": "none", "dimensions_of_bonding": 1, "is_polar": false, "nearest_neighbours_Å": {"P–S": 2.04, "Cu–S": 2.21}, "neighbours": {"Cu": "4 S (2 at 2.21 and 2 at 2.22 Å) [CuS₄ square]", "P": "4 S at 2.04 Å", "S1": "1 P at 2.04 Å and 1 Cu at 2.21 Å (P–S–Cu 88°)", "S2": "1 P at 2.04 Å and 1 Cu at 2.22 Å (P–S–Cu 87°)"}, "lowest_mixture_of_other_formulas": [{"formula": "P2S7", "space_group": "P-1", "share_of_atoms": 0.5, "formation_energy_eV_per_atom": -0.174, "structure_is_from": "the Materials Project"}, {"formula": "Cu3PS4", "space_group": "Pmn2_1", "share_of_atoms": 0.444, "formation_energy_eV_per_atom": -0.376, "structure_is_from": "the Materials Project"}, {"formula": "S", "share_of_atoms": 0.056}], "energy_above_that_mixture_meV_per_atom": 51}, "notes_on_the_results": {"notes": ["DFT reaches this structure both by itself and after a learned potential has taken the relaxation's first steps. No distortion of lower symmetry was looked for, except any that an order of spins or orbitals brings, so the crystal may be unstable against one.", "The crystal's relaxation began in space group P-1 with 12 atoms in the primitive cell, and ended within 0.03 Å of the higher symmetry of space group C2/c.", "The strongest bonds, judged by their lengths, form chains, and the shortest contact between those is S–S at 3.28 Å.", "Learned potentials relaxed some other structures of this formula and put them higher, and DFT didn't calculate them, so one may still be lower.", "No moments survive from a start with parallel spins.", "The band gap is indirect, from a point near k = (0.7, 0, −0.55) to Γ. The least direct gap lies at a point near k = (0.02, 0, −0.24). Here k is in the reciprocal axes of the conventional cell."]}, "run_times": {"relaxation_and_ground_state": ["The learned potential PET-MAD, first guess at the structure, which DFT may not use (12 atoms): 10 s on 4 vCPUs (Intel Xeon).", "r²SCAN+rVV10 single point, 3 runs (12 atoms): from 7 s (30 k-points, spin-polarised) to 12 s (192 k-points) on 16 vCPUs (AMD EPYC), summing to 27 s.", "r²SCAN+rVV10 relaxation, 6 runs (12 atoms): from 5 s (24 k-points, 2 steps) to 24 s (60 k-points, 13 steps) on 16 vCPUs (AMD EPYC), summing to 78 s.", "r²SCAN+rVV10 single point with band energies, 3 runs (12 atoms, 80 k-points): from 7 s (bands at 30 k-points) to 12 s (bands at 245 k-points) on 16 vCPUs (AMD EPYC), summing to 30 s.", "Together these used 37 vCPU-minutes."]}}